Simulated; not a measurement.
{"fragment": "HCO", "formula": "CHO", "covered_by": "CHC*, 4 in the cell, or 4.0 a nm²", "face": "Rh(111)", "about": "Part of a network of reactions for the thermal atomic layer deposition of Rh on itself. The slab was cut from the crystal at rev-vdW-DF2's lattice (a = 3.811 Å), and is 6.6 Å thick, with its lowest 50% of atoms held. In rev-vdW-DF2's tests of this slab with Cl, CO and an adatom, a finer k-mesh than the energies' moved an energy of adsorption by up to 0.01 eV (0.6%), a wider cell (where the site was the same) by 0.04 eV (2.1%), and more held layers by 0.06 eV (3.0%), where the percentages are of those energies' mean size. The clean slab has no moment in rev-vdW-DF2, but r²SCAN+rVV10 has a magnetic state that is 3 meV an atom lower, which isn't used.", "method": "Plane-wave PAW DFT in our DFT code. rev-vdW-DF2 made the structures and vibrations, from starts that learned potentials proposed, and r²SCAN+rVV10, optB88-vdW and RPBE are single points on those structures. optB88-vdW is close kin to rev-vdW-DF2, so their agreement shows little. RPBE has no dispersion, so it binds large fragments too weakly, to the slab and to each other. A star marks what is adsorbed. Energies are electronic, with no zero-point energy unless they say so. PET-MAD ran with D3 dispersion. The slab is Rh64, with its lowest 32 atoms held, in a cell of 1.01 nm² by 22.5 Å, with a dipole correction. Its k-mesh is 2×2 shifted for structures and 3×3 shifted for energies, which are extrapolated from a Gaussian smearing of 0.2 eV. Each energy had a search for lower electronic states. rev-vdW-DF2's also tested for a magnet, and the other methods have spin only where it found one. In a bond or a structure the slab's atoms are marked (s) and the layer's (l), and z is from the slab's highest atom under the layer alone. Atoms count as bonded within 1.22 times the sum of their covalent radii plus 0.1 Å, and hollows of different stacking aren't told apart. Wavenumbers are with the slab held still, so by the reduced mass the stretch of a bond to one of its atoms is too low, by up to about half where that atom is much the lighter. The layer is held still too, so the stretch of a heavy atom's bond to one of its light atoms can be several times too low. The layer's copies are spectators, and whatever the equation names is added to them. Every structure has that same count, which stay whole on the slab but are arranged anew, and its energy is taken against the layer alone, as its own search arranged it, which needn't be the lowest way. What is added can squeeze the spectators into the rest of a small cell, which can cost more than on a wide face at this coverage. Only a metal atom that is added, bare or in a complex, may bond to spectators, and not if one of its ligands is their like. Any other bond to one counts as another species, and so as another step. Whether such a layer would form, or last at a process's temperature, isn't tested here.", "the_layer_alone_in_rev-vdW-DF2": {"copies_by_their_bonds": {"C to 2 Rh; C to 3 Rh": 2, "C to 3 Rh (×2)": 2}, "it_rebuilds_the_face": "It moves atoms of the slab by up to about 0.9 Å."}, "known_errors": ["Against 9 binding energies of H, O and small molecules on Ru, Rh and Ir, derived from measurements, the mean absolute error was 0.33 eV (29% of the mean size) in rev-vdW-DF2, 0.49 (43%) in r²SCAN+rVV10, 0.33 (29%) in optB88-vdW and 0.29 (25%) in RPBE. In rev-vdW-DF2, all of them were too strong. RPBE's error is mostly that of NH₃ and two alkanes, which it binds too weakly or not at all. In rev-vdW-DF2, 7 differences between them of over 0.2 eV (0.61 on average) were 25% off, and 100% had the right sign. So rev-vdW-DF2 missed our pass mark (0.2 eV and 25%, with differences under 50% off and 85% right in sign). Trends between faces are barely tested. No measured case had a halogen, a precursor or a large ligand, or was on Mo or a compound.", "That check is of clean faces. Among spectators only two values were checked, water's binding among O on Ru and CO's barrier to burning among O on Rh (with 0.44 of a layer, against the measured 0.5), and the mean absolute error was 0.18 eV (20% of the mean size) in rev-vdW-DF2, 0.33 (37%) in r²SCAN+rVV10, 0.18 (21%) in optB88-vdW and 0.27 (30%) in RPBE. These are too few for a pass.", "A lower arrangement may exist. A fragment that is no step's reactant has seldom had such a start.", "Of 161 random states and tops on covered faces, a search twice as long from another seed found one lower by over 0.1 eV for 29 (18%), by 1.12 eV at most, and only a higher one for 25. It found one for 1 of the 2 that had none.", "In 14 random cases with no spin in the narrower cells, VASP's r²SCAN+rVV10 gave the saddles' heights over their two ends within 0.008 eV of this program's on average (1.0% of their mean size), and 0.04 eV at worst."], "search": "The learned potential PET-MAD relaxed 56 starts, and then 32 changes to the lowest. Some were set aside, as it broke up (13 starts); a spectator broke up (1 start); it bonded to a spectator (1 start). Another learned potential relaxed the lowest again. DFT relaxed 5 of the proposed structures.", "reaction": "CH4(g) + H2O(g) → HCO* + 2.5 H2(g)", "its_energy_eV": {"covered": {"rev-vdW-DF2": 1.31, "r²SCAN+rVV10": 1.42, "optB88-vdW": 1.22, "RPBE": 2.03, "range": "0.81 eV, 54% of their mean size (0.20 eV without RPBE)", "signs": "agree"}, "clean": {"rev-vdW-DF2": 1.21, "r²SCAN+rVV10": 1.28, "optB88-vdW": 1.18, "RPBE": 1.91}}, "rise_from_the_clean_face_eV": {"rev-vdW-DF2": 0.1, "r²SCAN+rVV10": 0.14, "optB88-vdW": 0.04, "RPBE": 0.12, "range": "0.10 eV, of values near zero (0.10 eV without RPBE)", "signs": "agree"}, "in_rev-vdW-DF2": {"bonded": "C to 2 Rh; O to 1 Rh", "bonded_on_the_clean_face": "C to 2 Rh; O to 1 Rh", "bonds_to_the_slab_Å": {"C1–Rh(s)": [2.1, 2.1], "O3–Rh(s)": [2.1]}, "own_bonds_Å": {"C1–H2": 1.11, "C1–O3": 1.29}, "bader_charge_e": -0.39, "bader_charges_e": {"C1": 0.55, "H2": 0.06, "O3": -1.0}, "work_function_eV": {"the_layer_alone": 4.68, "with_it": 4.71}, "wavenumbers_cm-1": "213 221 348 365 537 786 1163 1253 2866", "to_the_nearest_spectators_Å": ["C1–C(l) 2.90", "C1–C(l) 2.91", "H2–H(l) 3.30"], "structure_Å": "C1 0.00 0.00 0.95; H2 0.00 0.66 1.84; O3 0.00 -1.27 1.19; Rh(s) -1.35 0.53 -0.57; Rh(s) 1.35 0.51 -0.57; Rh(s) 0.00 -1.81 -0.84; C(l) -2.89 0.13 0.84; C(l) 2.90 0.17 0.85; H(l) 0.69 3.89 1.75"}, "doubts": ["Some of these results are doubtful; see the notes after them."], "notes_on_the_results": {"doubts": ["HCO*, with the layer, moves an atom of the slab by about 0.94 Å, so it doesn't simply lie on the face as that was cut.", "In rev-vdW-DF2 1 of 3 starts of HCO* on the clean face didn't stay as they were. The lowest of those became CO* + H*, 1.05 eV below the given state, which may be short-lived."]}, "run_times": ["a search for a fragment's layers with the learned potential PET-MAD (97 atoms): 1,938 s on 16 vCPUs (AMD EPYC).", "anneals by molecular dynamics, and relaxations with a learned potential, and not DFT (76 atoms): 111 s on one shared H100.", "relaxations with a learned potential, and not DFT, 2 runs (76 to 79 atoms): 1 to 2 s each on one shared H100.", "rev-vdW-DF2 relaxation of a slab in our DFT code, 10 runs (76 to 79 atoms): 57 to 199 s each on 16 vCPUs (AMD EPYC, Intel Xeon).", "rev-vdW-DF2 single point on a slab in our DFT code, with a search for lower electronic states, 6 runs (76 to 79 atoms): 22 to 889 s each on 16 vCPUs (AMD EPYC, Intel Xeon).", "a search for a fragment's poses with the learned potential PET-MAD (67 atoms): 134 s on 16 vCPUs (AMD EPYC).", "a search for a fragment's poses among spectators with the learned potential PET-MAD (79 atoms): 188 s on 16 vCPUs (AMD EPYC).", "r²SCAN+rVV10 single point on a slab in our DFT code, with a search for lower electronic states, 3 runs (76 to 79 atoms): 105 to 134 s each on 16 vCPUs (AMD EPYC).", "optB88-vdW single point on a slab in our DFT code, with a search for lower electronic states, 3 runs (76 to 79 atoms): 73 to 76 s each on 16 vCPUs (Intel Xeon).", "RPBE single point on a slab in our DFT code, with a search for lower electronic states, 3 runs (76 to 79 atoms): 51 to 81 s each on 16 vCPUs (AMD EPYC, Intel Xeon).", "rev-vdW-DF2 force constants of an adsorbate by finite differences in our DFT code (79 atoms): 252 s on 16 vCPUs (AMD EPYC)."]}